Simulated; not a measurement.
{"formula": "C19H24N4O3", "space_group": "P1", "property": "refractive index and optical absorption", "method": {"name": "r²SCAN+rVV10 by independent particles, moved to HSE06's gap, without excitons, local fields, phonons or spin–orbit coupling", "program": "dft", "known_error": "In our tests on three crystals of molecules or rare-gas atoms the refractive index was 6 to 9% too high, partly because their relaxed cells are denser than the measured ones."}, "notes": ["Local fields, which are strong in a molecule or a molecular ion, would lower the index most along its bonds, and can halve the birefringence, though they hardly changed a carbonate's.", "The onsets rest on HSE06's gap, which is too narrow in such crystals, and leave out excitons, which lower a real edge and so take back much of that error, or reverse it. In our two tests, that gap lay 0.3 and 0.4 eV above the measured edge of absorption.", "Coordinates of k are in the reciprocal axes of the conventional cell.", "The remaining notes are on the crystal's structure and ground state.", "In a crystal of molecules, the gap in r²SCAN+rVV10 was typically 35 to 45% narrower than by G₀W₀ in our tests."], "caution": "The crystal's structure or ground state is in some doubt; see the notes after the results.", "structure": {"cell": {"a": 5.035, "b": 5.53, "c": 15.705, "alpha": 89.55, "beta": 84.02, "gamma": 86.02}, "sites": [["C", "1a", 0, 0, 0], ["C", "1a", 0.0267, 0.1552, 0.626], ["C", "1a", 0.0718, 0.169, 0.9277], ["C", "1a", 0.1766, 0.7459, 0.1122], ["C", "1a", 0.3454, 0.5062, 0.1012], ["C", "1a", 0.2984, 0.1255, 0.8701], ["C", "1a", 0.3401, 0.8642, 0.4043], ["C", "1a", 0.3507, 0.2916, 0.804], ["C", "1a", 0.4811, 0.2647, 0.2229], ["C", "1a", 0.5363, 0.0102, 0.349], ["C", "1a", 0.5849, 0.2471, 0.7394], ["C", "1a", 0.6476, 0.1993, 0.4026], ["C", "1a", 0.6444, 0.4146, 0.6744], ["C", "1a", 0.753, 0.8397, 0.3032], ["C", "1a", 0.8701, 0.3699, 0.6164], ["C", "1a", 0.9068, 0.3778, 0.9178], ["C", "1a", 0.9518, 0.5477, 0.548], ["C", "1a", 0.9527, -0.0013, 0.6924], ["C", "1a", 0.9794, 0.5362, 0.8518], ["H", "1a", 0.0734, 0.8321, 0.7027], ["H", "1a", 0.0978, 0.3143, 0.1923], ["H", "1a", 0.1396, 0.6215, 0.5606], ["H", "1a", 0.2079, 0.1132, 0.5834], ["H", "1a", 0.1694, -0.0203, 0.4322], ["H", "1a", 0.3013, 0.4154, 0.0431], ["H", "1a", 0.2673, 0.7227, 0.3665], ["H", "1a", 0.2338, 0.8422, 0.1673], ["H", "1a", 0.3968, 0.9487, 0.0186], ["H", "1a", 0.4418, 0.778, 0.4558], ["H", "1a", 0.4316, 0.9644, 0.8735], ["H", "1a", 0.5582, 0.5369, 0.0949], ["H", "1a", 0.4869, 0.3277, 0.4299], ["H", "1a", 0.5178, 0.5806, 0.6719], ["H", "1a", 0.6696, 0.733, 0.2556], ["H", "1a", 0.7393, 0.1099, 0.4557], ["H", "1a", 0.7274, 0.4161, 0.961], ["H", "1a", 0.7978, 0.2974, 0.3643], ["H", "1a", 0.8025, 0.6996, 0.5454], ["H", "1a", 0.8305, 0.7132, 0.3498], ["H", "1a", 0.9173, 0.9366, 0.2726], ["H", "1a", 0.8574, 0.7026, 0.8424], ["H", "1a", 0.9866, 0.4615, 0.4851], ["H", "1a", 0.965, 0.7132, 0.1245], ["O", "1a", 0.3692, 0.131, 0.288], ["O", "1a", 0.7194, 0.2999, 0.2102], ["O", "1a", 0.7638, 0.9651, 0.0238], ["N", "1a", 0.1951, 0.4952, 0.7957], ["N", "1a", 0.209, 0.8965, 0.0367], ["N", "1a", 0.2901, 0.3543, 0.1752], ["N", "1a", 0.7367, 0.0414, 0.7481]], "relaxed_in": "r²SCAN+rVV10", "starting_structure": "a measured one from the Crystallography Open Database"}, "values": {"refractive_index_at_long_wavelengths": 1.71, "electronic_permittivity": 2.94, "refractive_index_at_589_nm": 1.75, "refractive_index_at_589_nm_by_polarisation": {"at 49° from b": 1.54, "at 41° from b": 1.8, "at 41° from a": 1.89}, "birefringence_at_long_wavelengths": 0.302, "birefringence_at_589_nm": 0.351, "abbe_number": 23, "onset_of_direct_absorption_at_1_per_μm_eV": 4.3, "onset_above_band_gap_eV": 0.34, "onset_of_direct_absorption_at_10_per_μm_eV": 4.33, "direct_absorption_at_589_nm_per_μm": 0, "efficiency_of_an_ideal_solar_cell_0.5_μm_thick_by_direct_absorption_percent": 0.0}, "ground_state": {"method": "r²SCAN+rVV10", "program": "dft", "energy_above_hull_meV_per_atom": 147, "magnetic_order": "none"}, "notes_on_the_results": {"notes": ["Every transition is moved up by 0.95 eV, which makes the least direct gap 4.10 eV, as in HSE06. The band gap in HSE06 is 3.96 eV, and without phonons nothing is absorbed between the two.", "The transition across r²SCAN+rVV10's least direct gap, at the zone-boundary point k = (0.5, 0.5, 0), is weak: its Kane energy 2|p|²/m is 0.02 eV, as a mean over polarisations. The first transition at that point whose mean Kane energy is 1 eV or more lies 0.27 eV higher.", "Some polarisation reaches 1 per μm at 4.28 eV, and at 4.51 eV all of them do, a spread of 0.23 eV. The first polarisation lies at 27° from a and the last at 37° from b, 77° apart.", "Up to 11 eV, the mean ε₂, smoothed by 0.1 eV, has 5 peaks, of which the lowest in energy and the most prominent are 2.9 at 4.5 eV, 2.1 at 5.7 eV, 2.0 at 6.7 eV and 1.5 at 7.5 eV.", "The remaining notes are on the crystal's structure and ground state.", "The crystal's relaxation moved far from the starting structure."]}, "run_times": {"this_property": ["HSE06 single point with band energies (50 atoms, 12 k-points, bands at 7 k-points): 30 s on 16 vCPUs (AMD EPYC).", "r²SCAN+rVV10 single point with independent-particle optics (50 atoms, 40 k-points, 20-point k-mesh for the optics, 181 bands, k·p interpolation between the k-points): 42 s on 16 vCPUs (AMD EPYC).", "r²SCAN+rVV10 single point with independent-particle optics (50 atoms, 40 k-points, 1 k-point for the optics, 68 empty bands): 34 s on 16 vCPUs (AMD EPYC).", "Together these used 28 vCPU-minutes."]}}